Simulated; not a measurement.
{"material": "amorphous SiO₂/largely crystalline HfO₂ with an oxide layer of 75% Na and 25% Dy", "family": "dipole layers between amorphous silica and largely crystalline hafnia", "design": {"dopant": "Na", "codopant": "Dy", "share": 25}, "added_cations_1e14_per_cm2": {"Dy": 1.81, "Na": 5.44}, "method": "Learned potentials made this structure. NEP89 quenched the two films, and PET-MAD relaxed them, and then, with every mass set to 25 u, melted the middle of the stack at 5000 K, held it at 3200 K for 4.5 ps, cooled it to 1400 K in 9 ps and then to 100 K, and relaxed it. r²SCAN in our DFT code at 500 eV (PAW, Γ point, dipole correction) then relaxed it for up to 12 steps, towards 0.12 eV/Å. Atoms tagged 0 stayed where the potentials put them, and those tagged 2 moved as one body. The undoped stacks' and crystalline oxides' values were calculated beforehand in our DFT code, with the same PAW files. A threshold shift is the vacuum step of a blank, which is the same stack with a layer of HfO₂, less this stack's. The learned potential is poor for open 4f shells, so it melted Y in place of Dy, and only the DFT relaxation tells the two apart. There Dy is trivalent, with its 4f electrons held in the core, so their levels are left out of the gap.", "check_against_measurements": "This method missed its check: for six elements, differences between mean shifts were 0.32 V off, where 0.25 was allowed and predicting no change gives 0.44. That supports a large change's direction, and not its size. The other quantities are unchecked. Measured with Dy alone, in other stacks: about −0.25 V from a 1 nm cap, of which an unknown share reached the interface (Van Elshocht et al., Journal of Vacuum Science and Technology B 27, 209, 2009). No measured shift was compared for Na.", "limits": "There is no silicon channel, gate metal or fixed charge, and the layer was put at the interface by hand. The potentials have no explicit long-range electrostatics. PET-MAD's energies favour large dipoles more than r²SCAN's do, so it probably exaggerates differences between layers. The slab's free faces can set its gap. The melt's height is fixed by an assumed volume for each oxide, which the added thickness mostly repeats.", "note": "This is one small glass. Its step scatters from glass to glass by 0.6 to 1.2 V, depending on the layer, so only the mean of many is a prediction. A state's shares are as our DFT code divides it among the atoms, and another division would give other shares.", "caution": "Some of these results are doubtful; see the notes after them.", "zero_of_the_shifts": "The blank only adds HfO₂ to HfO₂, which should shift nothing, yet its vacuum step lies 0.26 ± 0.05 V from that of the stack with no layer, for an unknown cause. So the zero of these shifts is unsure by about that much, and those from the blank were mostly more negative than the measured ones.", "threshold_shift_of_all_cells_V": {"mean": -1.34, "standard_error": 0.082, "cells": 127, "mean_from_the_stack_with_no_layer": -1.087}, "r2SCAN": {"vacuum_step_hafnia_less_silica_eV": -1.749, "slab_gap_eV": 3.09, "highest_filled_state_shares": {"O": 0.93, "Si": 0.05, "Hf": 0.0, "Na": 0.02, "Dy": 0.0}, "lowest_empty_state_shares": {"O": 0.39, "Si": 0.0, "Hf": 0.61, "Na": 0.0, "Dy": 0.0}, "threshold_shift_V": 0.089, "largest_force_left_eV_per_angstrom": 0.469, "dopants": {"Dy": {"effective_coordination_number": 5.05, "oxygen_bond_angstrom": 2.278, "share_of_its_oxygens_on_Si": 0.5, "share_of_its_oxygens_on_Hf": 0.6}, "Na": {"effective_coordination_number": 4.06, "oxygen_bond_angstrom": 2.394, "share_of_its_oxygens_on_Si": 0.73, "share_of_its_oxygens_on_Hf": 0.32}}, "Si_O_Si_bridges": 43, "oxygens_on_one_Si": 10, "O_O_bonds": 0}, "structure_from_the_learned_potentials": {"cell_angstrom": [10.5, 10.5, 28.0], "elements": "O O O O O O Si O O O O Si O Si O O O O O O Si Si O O O Si O O Si Si O O Si O O O Si Si O O O Si O Si O Si O O O O O Si Si Si O O Si Si O Si O Si O Si O O O Si O O O Si O Hf Hf O O Hf O Hf Hf O O Hf O O Hf O O O O O Hf Hf Hf O O O O O O Hf O Hf O O O Hf O Hf O Hf Hf Hf O O Hf O O O O O O Hf O O O O O O O O Hf O O O Hf Hf O O Hf Hf O O Na Dy Na O O Na O O Na O Na Dy Na O", "tags": "01110010100100101010101110010100001011001011010001100111001001001101110112221122112222222111111122212222122211122111112121111222112112212122211111111111111111", "positions_angstrom": [[5.513, 0.102, 5.361], [9.592, 0.558, 9.546], [0.007, 6.386, 11.998], [6.264, 6.985, 10.148], [1.048, 9.253, 6.124], [4.401, 6.578, 8.249], [4.312, 3.831, 9.528], [0.268, 1.223, 5.319], [7.121, 2.089, 11.679], [9.171, 1.807, 7.306], [7.974, 6.078, 5.191], [5.92, 3.219, 11.646], [6.774, 4.021, 6.17], [9.333, 6.546, 7.933], [8.203, 10.33, 11.733], [2.059, 8.61, 8.438], [9.783, 8.606, 10.665], [5.366, 3.629, 8.251], [9.316, 6.35, 9.542], [2.837, 3.448, 8.811], [5.151, 7.65, 9.2], [8.251, 4.642, 5.97], [1.85, 3.455, 15.386], [8.045, 6.83, 11.866], [4.957, 2.632, 10.475], [6.03, 10.327, 8.375], [4.247, 4.987, 6.207], [6.442, 0.204, 9.861], [10.263, 1.562, 8.458], [2.52, 8.554, 9.974], [8.074, 7.434, 7.378], [4.642, 2.486, 5.952], [9.298, 1.867, 5.685], [9.106, 3.44, 5.248], [0.173, 0.326, 11.94], [2.879, 0.58, 5.86], [6.718, 0.476, 11.455], [1.572, 5.976, 11.635], [4.71, 0.629, 7.834], [7.489, 8.835, 5.264], [2.651, 0.204, 12.959], [4.408, 0.924, 6.244], [1.965, 7.232, 10.687], [1.806, 0.557, 11.692], [7.22, 0.104, 7.321], [0.438, 2.594, 15.379], [5.75, 8.758, 8.137], [9.016, 5.047, 7.359], [2.831, 7.26, 6.304], [1.938, 2.038, 10.981], [2.045, 9.968, 10.507], [1.318, 0.357, 6.24], [1.547, 7.996, 7.03], [1.648, 3.257, 9.949], [5.711, 6.432, 12.904], [1.39, 4.61, 10.775], [7.268, 7.373, 5.945], [4.265, 6.544, 6.627], [5.661, 0.005, 12.487], [5.257, 3.793, 6.639], [1.049, 0.831, 7.777], [6.557, 6.185, 11.542], [5.643, 7.14, 5.984], [7.098, 10.354, 5.709], [4.269, 5.066, 10.516], [4.132, 8.464, 10.156], [0.276, 7.023, 7.313], [9.588, 10.194, 10.926], [5.151, 3.34, 13.044], [0.213, 2.942, 9.173], [8.124, 0.929, 5.047], [9.407, 7.072, 11.032], [2.156, 2.139, 18.889], [0.413, 2.017, 22.522], [0.414, 7.272, 22.52], [5.666, 3.17, 22.944], [9.196, 2.139, 18.864], [5.622, 3.872, 17.312], [9.167, 8.422, 22.945], [9.164, 9.857, 21.416], [0.413, 0.866, 18.776], [7.018, 7.767, 17.753], [2.159, 8.419, 22.946], [7.413, 7.273, 22.525], [7.413, 0.768, 20.936], [3.913, 0.768, 20.933], [2.164, 4.606, 21.423], [5.664, 8.421, 22.953], [9.164, 5.979, 22.894], [4.051, 2.588, 17.159], [5.655, 2.288, 19.091], [2.02, 8.207, 15.709], [5.635, 9.207, 17.188], [2.367, 8.922, 17.411], [7.362, 1.153, 18.798], [1.908, 7.333, 18.636], [7.417, 3.494, 21.129], [3.914, 6.019, 20.938], [0.417, 6.01, 20.941], [5.668, 10.198, 19.21], [0.415, 3.485, 21.131], [3.913, 7.27, 22.525], [5.661, 0.73, 22.89], [2.163, 9.855, 21.415], [0.434, 2.222, 17.06], [0.414, 8.734, 21.122], [2.166, 5.977, 22.895], [5.665, 4.61, 21.419], [4.25, 7.915, 17.958], [3.978, 1.135, 18.791], [9.376, 7.38, 18.699], [5.663, 9.858, 21.421], [9.167, 4.608, 21.422], [7.607, 6.226, 18.847], [3.638, 5.085, 17.254], [9.143, 4.835, 19.301], [2.215, 3.59, 17.43], [5.728, 8.378, 15.422], [2.162, 3.167, 22.951], [5.682, 5.222, 19.034], [3.914, 3.493, 21.134], [5.651, 4.917, 15.575], [2.148, 4.84, 19.33], [3.713, 6.234, 18.827], [0.26, 1.342, 14.481], [9.163, 0.727, 22.889], [3.915, 8.741, 21.136], [0.413, 0.76, 20.937], [7.45, 10.329, 17.192], [7.754, 5.211, 17.15], [7.413, 6.02, 20.941], [0.435, 4.872, 17.327], [8.999, 8.941, 17.407], [9.164, 3.169, 22.948], [5.662, 5.979, 22.893], [7.285, 2.655, 17.209], [7.414, 2.024, 22.518], [0.402, 6.061, 18.886], [7.413, 8.741, 21.134], [2.162, 0.725, 22.887], [3.913, 2.02, 22.519], [9.124, 3.605, 17.378], [2.178, 10.147, 19.277], [0.377, 9.851, 17.35], [8.906, 1.615, 13.36], [4.245, 5.064, 13.838], [4.462, 8.798, 13.049], [2.375, 5.86, 13.011], [9.129, 10.137, 19.288], [8.097, 3.908, 9.361], [6.832, 4.573, 11.27], [8.956, 7.852, 15.78], [4.339, 1.31, 13.749], [9.575, 3.526, 15.394], [0.782, 6.415, 14.948], [7.082, 6.751, 15.425], [1.147, 9.881, 14.444], [3.893, 10.369, 17.136]]}, "structure_after_r2SCAN": {"cell_angstrom": [10.5, 10.5, 28.0], "elements": "O O O O O O Si O O O O Si O Si O O O O O O Si Si O O O Si O O Si Si O O Si O O O Si Si O O O Si O Si O Si O O O O O Si Si Si O O Si Si O Si O Si O Si O O O Si O O O Si O Hf Hf O O Hf O Hf Hf O O Hf O O Hf O O O O O Hf Hf Hf O O O O O O Hf O Hf O O O Hf O Hf O Hf Hf Hf O O Hf O O O O O O Hf O O O O O O O O Hf O O O Hf Hf O O Hf Hf O O Na Dy Na O O Na O O Na O Na Dy Na O", "tags": "01110010100100101010101110010100001011001011010001100111001001001101110112221122112222222111111122212222122211122111112121111222112112212122211111111111111111", "positions_angstrom": [[5.513, 0.102, 5.361], [9.593, 0.595, 9.57], [-0.065, 6.441, 11.976], [6.39, 6.948, 9.946], [1.048, 9.253, 6.124], [4.401, 6.578, 8.249], [4.32, 3.825, 9.506], [0.268, 1.223, 5.319], [7.094, 2.118, 11.653], [9.171, 1.807, 7.306], [7.974, 6.078, 5.191], [5.877, 3.224, 11.617], [6.774, 4.021, 6.17], [9.333, 6.546, 7.933], [8.229, 10.417, 11.778], [2.059, 8.61, 8.438], [9.542, 8.588, 10.555], [5.366, 3.629, 8.251], [9.291, 6.285, 9.543], [2.837, 3.448, 8.811], [5.172, 7.641, 9.161], [8.251, 4.642, 5.97], [2.241, 3.781, 14.582], [7.939, 6.768, 11.869], [4.885, 2.621, 10.479], [6.03, 10.327, 8.375], [4.247, 4.987, 6.207], [6.456, 0.177, 9.873], [10.263, 1.562, 8.458], [2.576, 8.607, 9.949], [8.074, 7.434, 7.378], [4.642, 2.486, 5.952], [9.298, 1.867, 5.685], [9.106, 3.44, 5.248], [0.305, 0.036, 11.832], [2.879, 0.58, 5.86], [6.717, 0.499, 11.468], [1.508, 6.079, 11.538], [4.71, 0.629, 7.834], [7.489, 8.835, 5.264], [2.689, 0.348, 12.929], [4.408, 0.924, 6.244], [1.834, 7.363, 10.624], [1.864, 0.598, 11.628], [7.22, 0.104, 7.321], [0.743, 3.063, 14.551], [5.75, 8.758, 8.137], [9.016, 5.047, 7.359], [2.831, 7.26, 6.304], [1.838, 2.092, 10.949], [2.325, 10.098, 10.426], [1.318, 0.357, 6.24], [1.547, 7.996, 7.03], [1.618, 3.302, 9.914], [5.541, 6.554, 12.604], [1.37, 4.698, 10.691], [7.268, 7.373, 5.945], [4.265, 6.544, 6.627], [5.651, 0.056, 12.501], [5.257, 3.793, 6.639], [1.049, 0.831, 7.777], [6.414, 6.118, 11.338], [5.643, 7.14, 5.984], [7.098, 10.354, 5.709], [4.39, 5.104, 10.457], [4.165, 8.358, 10.186], [0.276, 7.023, 7.313], [9.559, 10.174, 10.911], [5.119, 3.428, 13.005], [0.191, 2.981, 9.127], [8.124, 0.929, 5.047], [9.304, 7.063, 11.001], [2.476, 2.587, 18.091], [0.757, 2.516, 21.686], [0.758, 7.77, 21.684], [6.01, 3.669, 22.108], [9.554, 2.628, 18.059], [6.009, 4.246, 16.608], [9.511, 8.92, 22.109], [9.508, 10.356, 20.58], [0.734, 1.329, 17.94], [7.411, 8.447, 17.307], [2.503, 8.918, 22.11], [7.757, 7.772, 21.689], [7.757, 1.266, 20.1], [4.257, 1.266, 20.098], [2.508, 5.105, 20.588], [6.008, 8.92, 22.117], [9.508, 6.478, 22.058], [4.369, 3.056, 16.376], [6.014, 2.742, 18.269], [2.34, 8.553, 14.995], [6.01, 9.628, 16.381], [2.72, 9.37, 16.62], [7.734, 1.604, 17.963], [2.288, 7.798, 17.872], [7.761, 3.992, 20.293], [4.258, 6.518, 20.102], [0.761, 6.509, 20.105], [5.995, 10.69, 18.383], [0.759, 3.983, 20.295], [4.257, 7.768, 21.689], [6.005, 1.228, 22.054], [2.507, 10.353, 20.579], [0.758, 2.709, 16.244], [0.758, 9.233, 20.286], [2.51, 6.476, 22.059], [6.009, 5.109, 20.583], [4.599, 8.386, 17.191], [4.323, 1.57, 17.963], [9.78, 7.837, 17.847], [6.007, 10.357, 20.585], [9.511, 5.107, 20.586], [7.976, 6.728, 18.016], [3.889, 5.57, 16.291], [9.52, 5.313, 18.481], [2.511, 4.025, 16.665], [6.095, 8.573, 14.777], [2.506, 3.665, 22.116], [6.017, 5.69, 18.196], [4.258, 3.991, 20.298], [6.111, 5.278, 14.936], [2.522, 5.284, 18.484], [4.072, 6.669, 17.944], [0.364, 1.806, 13.714], [9.507, 1.226, 22.053], [4.259, 9.24, 20.3], [0.757, 1.259, 20.101], [7.781, 10.837, 16.309], [8.188, 5.762, 16.319], [7.757, 6.519, 20.105], [0.812, 5.36, 16.498], [9.281, 9.384, 16.597], [9.508, 3.668, 22.113], [6.006, 6.478, 22.057], [7.684, 3.12, 16.398], [7.758, 2.522, 21.682], [0.772, 6.547, 18.066], [7.757, 9.24, 20.298], [2.506, 1.223, 22.051], [4.257, 2.518, 21.684], [9.483, 4.13, 16.597], [2.532, 10.623, 18.441], [0.696, 10.314, 16.522], [8.679, 2.085, 13.386], [4.137, 5.168, 13.778], [4.196, 8.965, 13.048], [2.36, 6.031, 12.86], [9.445, 10.634, 18.452], [8.372, 3.922, 9.49], [6.841, 4.536, 11.193], [9.241, 8.301, 14.992], [4.319, 1.449, 13.811], [9.942, 4.086, 14.603], [0.773, 6.889, 14.42], [7.399, 6.999, 14.316], [0.88, 10.16, 14.071], [4.262, 10.821, 16.272]]}, "notes_on_the_results": {"known_limit": "Where our DFT code holds a lanthanide's 4f shell in the core, it uses pslibrary's PAW files with an added f projector. That projector was set by agreement with VASP, so a repeat in VASP isn't wholly independent. "}, "run_times": ["melt and quench of 2 cells with the learned potential PET-MAD, 64 runs (158 atoms): 2,603 to 5,170 s each on 4 vCPUs (AMD EPYC, Intel Xeon).", "r²SCAN relaxation in our DFT code, 127 runs (158 atoms): 119 to 779 s each on 16 vCPUs (AMD EPYC, Intel Xeon).", "HSE06 single point in our DFT code, 4 runs (158 atoms): 431 to 1,361 s each on 16 vCPUs (AMD EPYC, Intel Xeon)."]}